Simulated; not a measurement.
{"formula": "Na3AlF6", "space_group": "P2_1/c", "property": "relaxed structure and ground state", "method": {"name": "LDA", "program": "dft", "in_general": "The crystal is relaxed with density functional theory in a plane-wave PAW code, using LDA, the local density approximation, with spin. DFT starts from a learned potential's guess (PET-MAD or PET-OMat) where that lies near the starting structure, and from the starting structure too where the guess goes far. A few collinear magnetic orders are tried wherever a moment survives, and the relaxation keeps the starting symmetry unless such an order lowers it. All this is at 0 K, for perfectly ordered crystals, without zero-point energy, spin–orbit coupling, a Hubbard U or long-range dispersion forces.", "caveats": ["Its PAW files were made for PBE, and in tests two programs' LDA formation energies typically differed by 0.01 eV per atom, and by 0.02 in oxides."]}, "values": {"volume_Å3_per_atom": 10.94, "density_g_per_cm3": 3.19, "formation_energy_eV_per_atom": -3.35, "band_gap_eV": 7.09, "least_direct_gap_eV": 7.16, "magnetic_order": "none"}, "structure": {"cell": {"a": 5.261, "b": 5.497, "c": 9.18, "beta": 124.5}, "sites": [["Na", "2a", 0, 0, 0], ["Na", "4e", 0.2274, 0.0589, 0.7458], ["Al", "2d", 0.5, 0, 0.5], ["F", "4e", 0.1737, 0.176, 0.4507], ["F", "4e", 0.2654, 0.729, 0.4309], ["F", "4e", 0.3909, 0.0506, 0.2781]], "relaxed_in": "LDA", "starting_structure": "a measured one from the Crystallography Open Database", "before_relaxation": {"space_group": "P2_1/c", "cell": {"a": 5.405, "b": 5.593, "c": 9.448, "beta": 124.71}, "sites": [["Na", "2a", 0, 0, 0], ["Na", "4e", 0.2344, 0.052, 0.7482], ["Al", "2d", 0.5, 0, 0.5], ["F", "4e", 0.1785, 0.1765, 0.453], ["F", "4e", 0.2715, 0.7285, 0.4362], ["F", "4e", 0.3848, 0.0436, 0.2818]]}}, "measured": ["Measured at an unlisted temperature: a = 5.405 Å, b = 5.593 Å, c = 9.448 Å and β = 124.71° (Ross et al., Journal of Solid State Chemistry, 2003; COD 9012281). The relaxed volume is 6.8% smaller. In the measured cell, the relaxed fractional coordinates put every atom within 0.08 Å of its measured place."], "notes_on_the_results": {"notes": ["Relaxed Na₃AlF₆: space group P2_1/c, 20 atoms in the primitive cell, 10.94 Å³ per atom, 3.19 g/cm³", "Neighbours: Na1 has 6 F (2 at 2.16, 2 at 2.21 and 2 at 2.22 Å) [NaF₆ octahedron, angles 85 to 95°]. Na2 has 8 F at 2.22 to 2.80 Å [1 more F at 3.19 Å]. Al has 6 F (2 at 1.79, 2 at 1.80 and 2 at 1.81 Å) [AlF₆ octahedron]. F1 has 1 Al at 1.79 Å and 4 Na at 2.16 to 2.64 Å. F2 has 1 Al at 1.81 Å and 4 Na (3 at 2.22 to 2.44 and 1 at 2.80 Å). F3 has 1 Al at 1.80 Å and 3 Na (1 at 2.21, 1 at 2.22 and 1 at 2.27 Å). The shortest Na–Na distance is 3.06 Å and Na–Al 3.10 Å.", "Formation energy: −3.350 eV per atom, from bcc Na (space group Im-3m), fcc Al (space group Fm-3m) and F₂ molecules.", "Magnetism: no moments survive from a start with parallel spins.", "Band gap (LDA): 7.09 eV, indirect, from the zone-boundary point k = (0.5, 0, 0) to Γ. The least direct gap is 7.16 eV, at Γ. Here k is in the reciprocal axes of the conventional cell."]}, "run_times": {"this_calculation": ["LDA single point, 2 runs (20 atoms): 10 s (200 k-points) and 33 s (48 k-points, spin-polarised) on 4 vCPUs.", "LDA relaxation (20 atoms, 48 k-points, 6 steps): 20 s on 4 vCPUs (AMD EPYC).", "LDA single point with band energies (20 atoms, 48 k-points, bands at 114 k-points): 8 s on 16 vCPUs (Intel Xeon).", "LDA single point with band energies (20 atoms, 48 k-points, bands at 20 k-points): 13 s on 4 vCPUs (Intel Xeon).", "Together these used 7.2 vCPU-minutes."]}}